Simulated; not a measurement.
{"formula": "Hf2MnIr", "space_group": "P4/mmm", "property": "Mössbauer parameters", "of": {"nucleus": "193Ir"}, "method": {"name": "r²SCAN", "program": "dft", "known_error": "These runs use's own PAW data, which differ from the ground state's."}, "notes": ["Spin–orbit coupling is left out, which can move the gradients at and beside Hf and Ir. In our tests it moved some heavy elements' by next to nothing, and Bi's in Bi₂Se₃ by over half."], "structure": {"cell": {"a": 4.506, "c": 3.251}, "sites": [["Hf", "2e", 0, 0.5, 0.5], ["Mn", "1a", 0, 0, 0], ["Ir", "1c", 0.5, 0.5, 0]], "relaxed_in": "r²SCAN", "starting_structure": "a calculated one from the Open Quantum Materials Database"}, "values": {"sites": {"Ir": {"isomer_shift_mm_per_s": 1.79, "quadrupole_splitting_mm_per_s": 3.83, "Vzz_1e21_V_per_m2": 24.8, "asymmetry": 0, "Vzz_axis": "along c"}}}, "ground_state": {"method": "r²SCAN", "program": "dft", "energy_above_hull_meV_per_atom": null, "magnetic_order": "none"}, "notes_on_the_results": {"notes": ["The parameters are for atoms at rest. Velocities are for the γ ray of 73 keV. The splitting has the sign of eQVzz, for the ground level's tabulated quadrupole moment Q of +751 mb (Stone, IAEA, INDC(NDS)-0833, 2021).", "By Löwdin's projections in the DFT code, Ir's d orbitals hold 7.94 electrons, and dxy + dx²−y² − (dxz + dyz)/2 − dz² is −0.04, with z along the axis of Vzz. These counts move charge from anions to cations, so they compare only between sites with like neighbours, and to about 0.03 electron. A positive imbalance makes Vzz more positive, but uneven p orbitals, which aren't counted, often outweigh it.", "The isomer shift is against Ir metal, from the density at the nucleus by a straight line that is fitted to the measured shifts of 7 sites. So few sites make the known error itself unsure, and five of them are complex ions, which we calculated in salts of our own choice.", "The remaining notes are on the crystal's structure and ground state.", "We don't give the energy above the hull, which is in doubt."]}, "run_times": {"this_property": ["r²SCAN single point with electric field gradients (4 atoms, 14,904 k-points): 6.2 min on 4 vCPUs (Intel Xeon).", "r²SCAN single point with electric field gradients on a coarser k-mesh as a check (4 atoms, 5,746 k-points): 54 s on 4 vCPUs (Intel Xeon).", "r²SCAN single point (4 atoms, 3,146 k-points): 43 s on 4 vCPUs (Intel Xeon).", "Together these used 31 vCPU-minutes."]}}